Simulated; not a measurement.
{"step": "CH3C(C)C(C)(CH3)O* → CH3C(C)C(CH3)O* + C*", "face": "Ru(0001)", "about": "Part of a network of reactions for the thermal atomic layer deposition of Ru on itself. The slab was cut from the crystal at rev-vdW-DF2's lattice (a = 2.711, c = 4.276 Å), and is 6.4 Å thick, with its lowest 50% of atoms held. In rev-vdW-DF2's tests of this slab with Cl, CO and an adatom, a finer k-mesh than the energies' moved an energy of adsorption by up to 0.01 eV (0.5%), a wider cell (where the site was the same) by 0.01 eV (0.6%), and more held layers by 0.07 eV (3.3%), where the percentages are of those energies' mean size.", "method": "Plane-wave PAW DFT in our DFT code. rev-vdW-DF2 made the structures and vibrations, from starts that learned potentials proposed, and r²SCAN+rVV10, optB88-vdW and RPBE are single points on those structures. optB88-vdW is close kin to rev-vdW-DF2, so their agreement shows little, and RPBE has no dispersion, so it binds large fragments too weakly. A star marks what is adsorbed. Each fragment is alone in its cell on a clean face, where a film that grows is crowded and rough. Energies are electronic, with no zero-point energy unless they say so. The slab is Ru64, with its lowest 32 atoms held, in a cell of 1.02 nm² by 25 Å, with a dipole correction. Its k-mesh is 2×2 shifted for structures and 3×3 shifted for energies, which are extrapolated from a Gaussian smearing of 0.2 eV. Each energy had a search for lower electronic states. rev-vdW-DF2's also tested for a magnet, and the other methods have spin only where it found one. Wavenumbers are with the slab held still, so by the reduced mass the stretch of a bond to one of its atoms is too low, by up to about half where that atom is much the lighter. Reactants and products are each at their lowest found, and apart, from runs that aren't among those timed here. Atoms count as bonded within 1.22 times the sum of their covalent radii plus 0.1 Å, and hollows of different stacking aren't told apart.", "search": "The learned potential PET-MAD began 18 scans and 40 guesses with the bonds half made, and refined the lowest, which it also tried at 24 other places. Another learned potential climbed from 32 copies of the lowest tops. DFT tried 2 of the lowest paths, and a lower one may exist. Moves between sites and conformers are taken to be faster than the step. One calculator jumped between all these structures, which is the likely cause of any warning on its trajectory's energy.", "known_errors": ["Against 15 barriers of small molecules on Ru, Rh, Ir and NiAl, derived from measurements (three are those of functionals that match molecular beams, one of them RPBE), the mean absolute error was 0.41 eV (46% of the mean size) in rev-vdW-DF2, 0.50 (55%) in r²SCAN+rVV10, 0.35 (39%) in optB88-vdW and 0.16 (18%) in RPBE. On average rev-vdW-DF2 put the 7 from the gas 0.56 eV (77%) too low, the 5 splittings on the surface 0.29 eV (31%) too low and the 3 recombinations 0.28 eV (22%) too high. In rev-vdW-DF2, 29 differences between them of over 0.2 eV (0.87 on average) were 58% off, and 86% had the right sign. So rev-vdW-DF2 missed our pass mark (0.2 eV and 25%, with differences under 50% off and 85% right in sign). RPBE met it. Trends between faces are barely tested. No measured case had a halogen, a precursor or a large ligand, or was on Mo or a silicide.", "A random 162 steps were searched again on PET-MAD alone, about three times as hard and from another seed. In rev-vdW-DF2 its top was over 0.1 eV lower (about 14% of a typical barrier) in 24, and that much higher in 11. Only 10 of the lower ones were converged saddles that lead to the products, and those were at most 0.5 eV lower.", "As a test of the program alone, VASP made r²SCAN+rVV10 single points on the same structures for 1099 steps of smaller fragments without spin. Its barriers differed from our DFT code's by a mean 0.004 eV (0.6% of their mean size), and by at most 0.03."], "outcome": "The top is a saddle that was converged on DFT's forces, with a negative curvature along its mode. DFT relaxations from its two sides gave the structures before and after it. Those could stop at 0.05 eV/Å, so either may be a shelf and no true minimum.", "top_above_the_reactants_eV": {"rev-vdW-DF2": 0.77, "r²SCAN+rVV10": 0.74, "optB88-vdW": 0.74, "RPBE": 0.74, "range": "0.03 eV, 4% of their mean size (0.03 eV without RPBE)"}, "reaction_energy_eV": {"rev-vdW-DF2": -0.55, "r²SCAN+rVV10": -0.65, "optB88-vdW": -0.62, "RPBE": -0.74, "range": "0.19 eV, 30% of their mean size (0.10 eV without RPBE)", "signs": "agree"}, "rates": {"about": "By transition-state theory, at kT/h over the highest in free energy of the top and the two sides, with no tunnelling, diffusion or count of equivalent paths. Where two fragments meet, a constant is per site, and is to be multiplied by both coverages. The adsorbate's atoms vibrate harmonically on a rigid slab, with imaginary modes and those under 50 cm⁻¹ raised to that, which understates the entropy of what is loosely bound.", "°C": [200, 300, 400], "forward": {"rev-vdW-DF2_zero_point_change_to_the_top_eV": -0.06, "rev-vdW-DF2_prefactor_over_the_top_at_300_°C_per_s": "2.4e+13", "log10_rate_constant_per_s": {"rev-vdW-DF2": [5.7, 7.1, 8.1], "r²SCAN+rVV10": [6.0, 7.4, 8.3], "optB88-vdW": [6.1, 7.4, 8.4], "RPBE": [6.0, 7.4, 8.3], "range": [0.4, 0.3, 0.3], "range_without_RPBE": [0.4, 0.3, 0.3]}}, "backward": {"rev-vdW-DF2_zero_point_change_to_the_top_eV": -0.03, "rev-vdW-DF2_prefactor_over_the_top_at_300_°C_per_s": "2.7e+12", "log10_rate_constant_per_s": {"rev-vdW-DF2": [-1.3, 1.1, 2.8], "r²SCAN+rVV10": [-2.1, 0.4, 2.2], "optB88-vdW": [-1.7, 0.8, 2.5], "RPBE": [-3.0, -0.3, 1.6], "range": [1.7, 1.4, 1.2], "range_without_RPBE": [0.8, 0.7, 0.6]}}}, "in_rev-vdW-DF2": {"apart": {"CH3C(C)C(C)(CH3)O*": "C to 3 Ru (×2); C to 1 Ru; O to 2 Ru", "C*": "C to 3 Ru", "CH3C(C)C(CH3)O*": "C to 3 Ru; C to 1 Ru; O to 1 Ru"}, "along_the_path": {"before": {"eV_against_the_top_on_the_structures_mesh": -0.75, "parting_C7–C8_Å": 1.52, "bonded": "C to 3 Ru (×2); C to 1 Ru; O to 2 Ru"}, "top": {"eV_against_the_top_on_the_structures_mesh": 0.0, "parting_C7–C8_Å": 2.07, "bonded": "C to 3 Ru (×2); C to 1 Ru; O to 2 Ru"}, "after": {"eV_against_the_top_on_the_structures_mesh": -0.76, "parting_C7–C8_Å": 3.69, "bonded": "C to 3 Ru (×2); O to 1 Ru"}}, "at_the_top": {"bonds_to_the_slab_Å": {"C1–Ru(s)": [1.93, 2.02, 2.13], "C2–Ru(s)": [2.36], "C8–Ru(s)": [1.88, 1.98, 2.04], "O13–Ru(s)": [2.17, 2.38]}, "own_bonds_Å": {"C1–C2": 1.42, "C2–C3": 1.5, "C2–C7": 1.46, "C7–C9": 1.49, "C7–O13": 1.33}, "bader_charge_e": -1.29, "bader_charges_e": {"C1": -0.48, "C2": -0.04, "C3": 0.03, "C7": 0.66, "C8": -0.61, "C9": 0.04, "O13": -1.05}, "work_function_eV": {"clean": 5.3, "with_it": 4.36}, "d_band_centre_of_the_bonded_atoms_when_clean_eV": -1.46, "largest_move_of_a_slab_atom_Å": 0.2, "wavenumbers_cm-1": "447i 107 114 141 191 206 214 238 273 297 349 405 447 499 529 544 614 639 755 934 968 982 1003 1094 1198 1285 1329 1346 1354 1411 1414 1426 1428 2916 2927 2981 3010 3013 3053", "structure_Å": "C1 0.00 0.00 1.28; C2 -0.21 0.94 2.32; C3 0.84 1.43 3.28; H4 1.84 1.21 2.89; H5 0.76 2.52 3.44; H6 0.73 0.93 4.26; C7 -1.63 1.17 2.55; C8 -1.61 2.68 1.14; C9 -2.18 1.82 3.78; H10 -2.13 1.10 4.62; H11 -1.60 2.71 4.06; H12 -3.23 2.10 3.62; O13 -2.45 0.33 1.92; Ru(s) 1.34 -0.64 0.05; Ru(s) -0.07 1.79 0.13; Ru(s) -1.57 -0.63 0.18; Ru(s) -1.49 4.22 0.07; Ru(s) -2.98 1.74 0.07"}}, "run_times": ["a search for a fragment's poses with the learned potential PET-MAD (77 atoms): 354 s on 16 vCPUs (AMD EPYC).", "a search for a step's saddles with the learned potential PET-MAD (77 atoms): 596 s on 16 vCPUs (AMD EPYC).", "rev-vdW-DF2 search for a saddle and its ends in our DFT code, with the learned potential PET-MAD choosing the steps (77 atoms): 494 s on 16 vCPUs (AMD EPYC).", "rev-vdW-DF2 relaxation of a slab in our DFT code (64 atoms): 29 s on 16 vCPUs (AMD EPYC).", "rev-vdW-DF2 single point on a slab in our DFT code, with a search for lower electronic states, 3 runs (64 to 77 atoms): 18 to 319 s each on 16 vCPUs (AMD EPYC).", "r²SCAN+rVV10 single point on a slab in our DFT code, with a search for lower electronic states, 2 runs (64 to 77 atoms): 115 to 215 s each on 16 vCPUs (AMD EPYC).", "optB88-vdW single point on a slab in our DFT code, with a search for lower electronic states, 2 runs (64 to 77 atoms): 35 to 45 s each on 16 vCPUs (AMD EPYC).", "RPBE single point on a slab in our DFT code, with a search for lower electronic states, 2 runs (64 to 77 atoms): 31 to 35 s each on 16 vCPUs (AMD EPYC).", "searches for saddles and their ends with a learned potential, and not DFT (77 atoms): 38 s on one shared H100.", "rev-vdW-DF2 force constants of an adsorbate by finite differences in our DFT code, 3 runs (77 atoms): 388 to 439 s each on 16 vCPUs (AMD EPYC)."]}